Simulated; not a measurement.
{"formula": "SrCdP4O12", "space_group": "P2_1/c", "property": "relaxed structure and formation energy", "method": {"name": "r²SCAN", "program": "dft", "known_error": "On oxides and halides in our tests, it missed measured formation enthalpies by 0.07 eV per atom and volumes by 1% on average. Its competing phases and elements may have used any of our builds. Put on one zero, their energies agreed within 0.13 meV per atom in nine of ten, but about one magnetic run in fifty ended in another state."}, "notes": ["A learned potential took the relaxation's first steps, and DFT finished it. No distortion of lower symmetry was looked for, except any that an order of spins or orbitals brings, so the crystal may be unstable against one.", "The hull is built from a list of measured and predicted phases of these elements, in the same method. Most of those were relaxed by a learned potential and then loosely by DFT, which in a few left the potential's cell as it was.", "A label such as P1 counts that element's sites, in the structure's order.", "The formation energy is relative to fcc Sr (ferromagnetic in r²SCAN, unlike the real metal; the moments lower that metal by about 8 meV per Sr atom), hcp Cd, black P (measured enthalpies usually start from red P or else from white P, which lies higher) and O₂ molecules.", "Our list of phases has no other structure of this formula, so none was compared.", "The gap in r²SCAN is typically 20 to 30% too narrow, by our tests."], "structure": {"cell": {"a": 7.095, "b": 9.073, "c": 16.327, "beta": 114.82}, "sites": [["Sr", "4e", 0.1504, 0.1065, 0.1341], ["Cd", "4e", 0.3459, 0.742, 0.8456], ["P", "4e", 0.0899, 0.099, 0.3201], ["P", "4e", 0.2752, 0.7444, 0.5447], ["P", "4e", 0.3051, 0.1577, 0.9384], ["P", "4e", 0.3099, 0.5106, 0.1758], ["O", "4e", 0.01, 0.7068, 0.2552], ["O", "4e", 0.0738, 0.503, 0.1613], ["O", "4e", 0.1425, 0.646, 0.5711], ["O", "4e", 0.1757, 0.0383, 0.8809], ["O", "4e", 0.1968, 0.1822, 0.4142], ["O", "4e", 0.2019, 0.7307, 0.9455], ["O", "4e", 0.2412, 0.5012, 0.8062], ["O", "4e", 0.2975, 0.5952, 0.0881], ["O", "4e", 0.3637, 0.1453, 0.6663], ["O", "4e", 0.381, 0.1453, 0.0388], ["O", "4e", 0.4372, 0.5939, 0.2598], ["O", "4e", 0.4941, 0.1828, 0.9101]], "relaxed_in": "r²SCAN", "before_relaxation": {"source": "a calculated one from the Materials Project", "space_group": "P2_1/c", "cell": {"a": 7.199, "b": 9.206, "c": 16.549, "beta": 114.7}, "sites": [["Sr", "4e", 0.1521, 0.1052, 0.136], ["Cd", "4e", 0.3452, 0.7412, 0.8461], ["P", "4e", 0.0873, 0.0981, 0.3201], ["P", "4e", 0.2775, 0.7431, 0.546], ["P", "4e", 0.3039, 0.1606, 0.939], ["P", "4e", 0.3104, 0.5119, 0.1752], ["O", "4e", 0.011, 0.7039, 0.2556], ["O", "4e", 0.0752, 0.5039, 0.1604], ["O", "4e", 0.1528, 0.645, 0.576], ["O", "4e", 0.1763, 0.0405, 0.8833], ["O", "4e", 0.1943, 0.1813, 0.4135], ["O", "4e", 0.1989, 0.7347, 0.9469], ["O", "4e", 0.237, 0.5026, 0.8065], ["O", "4e", 0.2993, 0.596, 0.088], ["O", "4e", 0.3632, 0.1434, 0.6658], ["O", "4e", 0.3781, 0.1502, 0.0389], ["O", "4e", 0.4365, 0.5943, 0.2589], ["O", "4e", 0.4917, 0.1844, 0.9109]]}}, "values": {"formation_energy_eV_per_atom": -2.456, "energy_above_hull_meV_per_atom": 0, "cohesive_energy_eV_per_atom": 5.26, "band_gap_eV": 5.41, "gap_is_direct": false, "least_direct_gap_eV": 5.42, "density_g_per_cm3": 3.59, "volume_Å3_per_atom": 13.25, "magnetic_order": "none", "dimensions_of_bonding": 3, "is_polar": false, "nearest_neighbours_Å": {"P–O": 1.48, "Cd–O": 2.26, "Sr–O": 2.5}, "neighbours": {"Sr": "9 O (8 at 2.50 to 2.78 and 1 at 3.14 Å) [1 more O at 3.69 Å]", "Cd": "6 O at 2.26 to 2.32 Å [CdO₆ trigonal prism]", "P1, P2, P3 and P4": "4 O at 1.48 to 1.61 Å", "O1, O6, O7, O9, O10 and O11": "1 P at 1.49 to 1.50 Å, 1 Cd at 2.26 to 2.32 Å (P–O–Cd 130 to 136°) and 1 Sr at 2.64 to 2.78 Å", "O2, O5, O8 and O12": "2 P at 1.58 to 1.61 Å (130 to 143° apart)", "O3": "1 P at 1.49 Å and 2 Sr at 2.50 and 3.14 Å", "O4": "1 P at 1.48 Å and 1 Sr at 2.58 Å"}, "shortest_distances_of_other_pairs_Å": {"Sr–P": 3.24, "Sr–Cd": 3.71}, "lowest_mixture_of_other_formulas": [{"formula": "CdP2O6", "space_group": "Pbca", "share_of_atoms": 0.5, "formation_energy_eV_per_atom": -2.176, "structure_is_from": "the Materials Project"}, {"formula": "SrP2O6", "space_group": "P2_1/c", "share_of_atoms": 0.5, "formation_energy_eV_per_atom": -2.736, "structure_is_from": "the Materials Project"}], "energy_above_that_mixture_meV_per_atom": -1}, "notes_on_the_results": {"notes": ["Through its 9 O, Sr shares a face with 1 Cd, edges with 1 Sr, 1 Cd and 2 P, and corners with 1 Cd and 5 P. Through its 6 O, Cd shares a face with 1 Sr, an edge with 1 Sr, and corners with 1 Sr and 6 P. Through its 4 O, each P shares an edge with 0 to 1 Sr, and corners with 0 to 2 Sr, 1 to 2 Cd and 2 P (P–O–P 130 to 143°).", "The relaxed crystal is itself among the listed phases, one from the Materials Project, and the Materials Project or the COD lists a sample in its space group.", "No moments survive from a start with parallel spins.", "The band gap is indirect, from a point near k = (0.13, 0.33, −0.13) to Γ. At their nearest, the two edges' k-points lie 0.26 Å⁻¹ apart. The least direct gap lies at Γ. Here k is in the reciprocal axes of the conventional cell."]}, "run_times": {"relaxation_and_ground_state": ["The learned potential PET-MAD, first guess at the structure, which DFT may not use (72 atoms): 26 s on 4 vCPUs (AMD EPYC).", "r²SCAN single point, 2 runs (72 atoms): 19 s (12 k-points, spin-polarised) and 26 s (40 k-points) on 16 vCPUs (AMD EPYC).", "r²SCAN relaxation (72 atoms, 12 k-points, 6 steps): 30 s on 16 vCPUs (AMD EPYC).", "r²SCAN single point with band energies, 2 runs (72 atoms, 12 k-points): 26 s (bands at 20 k-points) and 37 s (bands at 47 k-points) on 16 vCPUs (AMD EPYC).", "Together these used 39 vCPU-minutes."]}}